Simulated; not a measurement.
{"formula": "SrGa2S4", "space_group": "Fddd", "property": "the gap and the moments in a hybrid functional", "method": {"name": "a hybrid functional, starting from the crystal as relaxed in r²SCAN", "program": "dft", "settings": {"hybrid": "r2SCANh"}, "run_in": "r²SCANh", "as_run": ["The DFT code calculated the crystal as relaxed in r²SCAN, with no atom moved, in r²SCANh, which has 10% exact exchange at every range, with the rest of exchange and correlation from r²SCAN."], "in_general": "Bands and any moments are made self-consistent in the hybrid from the ground state's magnetic order, with atoms held and without spin–orbit coupling. The less a crystal screens, the more exact exchange it needs. In our tests against 125 nonmagnetic solids' measured gaps, HSE06 was mostly nearer where PBE0 gave under 5 eV, which averaged 0.5 too wide. PBE0 was nearer above. Beyond 6.5 eV both fell short. The DFT code gives the levels and the moments, and our own scripts find the band edges among them."}, "notes": ["The DFT code calculated the crystal as relaxed in r²SCAN, with no atom moved, in r²SCANh, which has 10% exact exchange at every range, with the rest of exchange and correlation from r²SCAN."], "structure": {"origin_choice": 2, "cell": {"a": 12.257, "b": 20.592, "c": 21.041}, "sites": [["Sr", "8a", 0.125, 0.125, 0.125], ["Sr", "8b", 0.125, 0.125, 0.625], ["Sr", "16g", 0.125, 0.125, 0.3733], ["Ga", "32h", 0.0858, 0.3037, 0.2498], ["Ga", "32h", 0.1235, 0.2627, 0.7505], ["S", "32h", 0.0011, 0, 0.9182], ["S", "32h", 0.0012, 0.2503, 0.6685], ["S", "32h", 0.0062, 0.3451, 0.499], ["S", "32h", 0.0149, 0.0773, 0.751]], "relaxed_in": "r²SCAN", "starting_structure": "a calculated one from the Materials Project"}, "values": {"band_gap_by_r²SCANh_in_eV": 3.92}, "notes_on_the_results": {"notes": ["Band gap (r²SCANh): 3.92 eV, indirect, from a point near k = (0, 0.78, 0) to Γ. At their nearest, the two edges' k-points lie 0.24 Å⁻¹ apart. The least direct gap is 3.94 eV, at a point near k = (0, 0.33, 0). r²SCAN's own gap is 3.27 eV, and its least direct gap is 3.29 eV. Here k is in the reciprocal axes of the conventional cell."]}, "run_times": {"this_calculation": ["r²SCANh single point with band energies (56 atoms, 4 k-points, bands at 5 k-points): 1.8 min on 32 vCPUs (Intel Xeon)."]}}